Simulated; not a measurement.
{"formula": "Mo2(PO4)3", "space_group": "P-1", "property": "effective masses", "method": {"name": "r²SCAN+U without spin–orbit coupling or phonons, as the bare bands' conductivity masses, averaged over each edge's carriers at 300 K", "program": "The DFT code and BoltzTraP2 26.3.1"}, "notes": ["A carrier's mass is the harmonic mean over directions.", "The distance to the next band is the least at one k-point, among the states within 0.1 eV of the edge.", "The moments are held in their order, which a real crystal may have lost at 300 K. Another order, even of nearly the same energy, can halve or double a heavy mass.", "Values are capped at 50 mₑ. A heavier mass is only rough, and the interpolation's noise can make it far too light.", "These masses can depend strongly on the U, and with the same U two codes differed by a quarter in one of our tests. Real carriers in such a crystal may hop as small polarons, which are left out.", "Coordinates of k are in the reciprocal axes of the conventional cell.", "The remaining notes are on the crystal's structure and ground state.", "The gap in r²SCAN+U may be too narrow, but a U on Mo or W can also open a gap in a crystal that is really a metal.", "r²SCAN+U can choose the wrong magnetic order, or give one to a crystal that really has none."], "caution": "Some of these results are doubtful; see the notes after them.", "values": {"electron_mass_mₑ": 21, "electron_masses_by_direction_mₑ": {"at 18° from [1−10]": 13, "at 20° from c": 27, "at 14° from [11−1]": 35}, "electron_density_of_states_mass_mₑ": 15, "effective_density_of_conduction_states_at_300_K_per_cm3": 1.5e+21, "conduction_bottom_at": "near k = (0.42, 0.23, 0.08)", "distance_to_the_next_conduction_band_of_its_spin_eV": 0.01, "hole_mass_mₑ": 48, "hole_masses_by_direction_mₑ": {"at 7° from the normal to the ac plane": 28, "at 20° from c": "over 50", "at 11° from a": "over 50"}, "hole_density_of_states_mass_mₑ": 23, "effective_density_of_valence_states_at_300_K_per_cm3": 2.8e+21, "valence_top_at": "near k = (0, 0.33, 0.6)", "distance_to_the_next_valence_band_of_its_spin_eV": 0.0}, "structure": {"cell": {"a": 8.53, "b": 8.566, "c": 8.849, "alpha": 61.55, "beta": 61.86, "gamma": 60.67}, "sites": [["Mo", "2i", 0.1365, 0.1418, 0.0763], ["Mo", "2i", 0.361, 0.3588, 0.431], ["P", "2i", 0.0346, 0.7492, 0.2507], ["P", "2i", 0.2453, 0.539, 0.7455], ["P", "2i", 0.471, 0.0255, 0.2499], ["O", "2i", 0.0001, 0.1905, 0.9314], ["O", "2i", 0.0813, 0.9071, 0.2379], ["O", "2i", 0.0972, 0.7311, 0.7657], ["O", "2i", 0.1511, 0.2546, 0.5982], ["O", "2i", 0.1893, 0.3806, 0.9137], ["O", "2i", 0.1935, 0.5623, 0.2667], ["O", "2i", 0.248, 0.5297, 0.5759], ["O", "2i", 0.2847, 0.0965, 0.2055], ["O", "2i", 0.3671, 0.9913, 0.925], ["O", "2i", 0.4368, 0.5284, 0.7296], ["O", "2i", 0.462, 0.1771, 0.2999], ["O", "2i", 0.476, 0.8401, 0.401]], "relaxed_in": "r²SCAN+U (U = 2.7 eV on Mo)", "starting_structure": "a calculated one from the Alexandria database"}, "ground_state": {"method": "r²SCAN+U", "program": "dft", "energy_above_hull_meV_per_atom": 14, "magnetic_order": "antiferromagnetic"}, "notes_on_the_results": {"notes": ["Holes, whose edge lies at a point near k = (0, 0.33, 0.6): 28.1 mₑ at 7° from the normal to the ac plane, 59 at 20° from c and 100 at 11° from a, with a harmonic mean of 48.1. Their density-of-states mass, with all bands and valleys, is 23.3 mₑ. At the edge's own wavevector, the next band of its spin lies 0.03 eV lower. Among the states within 0.1 eV of the edge, that vertical distance falls to zero.", "HSE06 puts the conduction bottom near k = (0.25, 0.66, 0.45), so the electrons' masses may differ from these.", "HSE06 puts the valence top near k = (0.25, 0.66, 0.45), so the holes' masses may differ from these.", "The remaining notes are on the crystal's structure and ground state.", "Another structure of this formula, one from the Materials Project in space group P2_1/c, lies 14 meV per atom below the crystal."], "on_the_method": {"known_error": "We have no test on magnets or on bands as narrow as its electrons' and holes', whose masses depend strongly on the functional and the U, and whose real carriers often hop as small polarons."}}, "run_times": {"this_property": ["r²SCAN+U single point with band energies, 5 runs (34 atoms, 120 k-points, spin-polarised): from 88 s (bands at 2 k-points) to 4.8 min (bands at 320 k-points) on 16 vCPUs (AMD EPYC), summing to 17 min.", "BoltzTraP2, band interpolation and Boltzmann transport (34 atoms, 12 bands, 308 irreducible k-points): 4 s on 4 vCPUs (AMD EPYC).", "Together these used 4.4 vCPU-hours."]}}